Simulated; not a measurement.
{"formula": "TaZnGa", "space_group": "Amm2", "property": "orbital make-up of the electronic states", "method": {"name": "r²SCAN, with Löwdin's projections of the states", "program": "our DFT code", "known_error": "In our tests on 61 crystals, our DFT code and VASP agreed within 0.05 eV on a centre and 1 point on a share nine times in ten, but another choice of orbitals often changes a share by 10 to 60% of itself, and typically moves a centre by 0.1 eV, or by 0.3 for an early metal's d and 0.7 for a metal's p."}, "notes": ["Our DFT code projects the states on free atoms' orbitals, made orthogonal by Löwdin's method, and our own script averages over energy, so counts and shares are approximate.", "A shell's centre is the mean energy of the middle 80% of its filled states, over all its element's atoms, and its marks are the means around their 10% and 90% points. Its count includes its share of the bonds, so a formally empty shell has one too.", "In our tests against measurement (in arXiv:1505.05245 and arXiv:2007.11150), r²SCAN put the d states of Zn and Cd 1.6 to 3.2 eV too high.", "Energies are from the Fermi level, and states are counted down to −17 eV. A shell may have gaps between its marks, so its centre is a mean and needn't be a level. Weight in a distant band can pull a mark far out, and the centre too.", "Densities of states are of both spins, and are converged to about 5%, except beside narrow peaks and in dips. Those at the Fermi level are averaged over about 0.1 eV, so beside a steep edge they take in its tail.", "The rest of the states lies in shells that aren't named, such as most elements' outer s, or in no orbital, as between the atoms. Most metals' empty p shells aren't projected on, so their neighbours' counts and shares take in part of that weight.", "These states are calculated without spin–orbit coupling, which would split Ta 5d."], "structure": {"cell": {"a": 8.299, "b": 5, "c": 8.57}, "sites": [["Ta", "4c", 0.1889, 0, 0], ["Ta", "4c", 0.3157, 0, 0.3302], ["Zn", "2a", 0, 0, 0.4933], ["Zn", "2b", 0.5, 0, 0.8316], ["Zn", "4d", 0, 0.2393, 0.2528], ["Ga", "4c", 0.2416, 0, 0.6684], ["Ga", "4e", 0.5, 0.2427, 0.0752]], "relaxed_in": "r²SCAN", "starting_structure": "a guess, made by putting other elements into another crystal's structure, and relaxing or resizing it with learned potentials"}, "values": {"filled_shells": {"Ta 5d": {"electrons_per_atom": 4.3, "centre_eV": -2.09, "lower_mark_eV": -6.0, "upper_mark_eV": -0.6}, "Zn 3d": {"electrons_per_atom": 9.9, "centre_eV": -7.94, "lower_mark_eV": -8.6, "upper_mark_eV": -7.2}, "Ga 4s": {"electrons_per_atom": 1.1, "centre_eV": -7.95, "lower_mark_eV": -11.4, "upper_mark_eV": -3.0}, "Ga 4p": {"electrons_per_atom": 2.7, "centre_eV": -4.5, "lower_mark_eV": -9.2, "upper_mark_eV": -1.4}}, "states_at_the_fermi_level_per_eV_per_atom": 0.19, "mean_states_per_eV_per_atom_in_ranges_from_the_fermi_level": {"−1.5 to 0 eV": 0.55, "−0.3 to 0 eV": 0.25, "0 to 0.3 eV": 0.13, "0 to 1.5 eV": 0.26}, "shares_at_the_fermi_level_percent": {"Ta 5d": 73, "Ga 4p": 14, "Zn 3d": 2, "Ga 4s": 1, "the rest": 10}, "states_at_the_fermi_level_per_eV_per_atom_of_its_element": {"Ta 5d": 0.42, "Zn 3d": 0.01, "Ga 4s": 0.007, "Ga 4p": 0.08}}, "ground_state": {"method": "r²SCAN", "program": "our DFT code", "energy_above_hull_meV_per_atom": 15, "magnetic_order": "none"}, "notes_on_the_results": {"notes": ["Within 1.5 eV of the Fermi level the density of states, per eV and atom and averaged over about 0.1 eV, is highest (0.99) at −1.15 eV. It stays above half of that from −2.08 to −0.88 eV, which reaches beyond those 1.5 eV. Within 1.5 eV of the Fermi level it is lowest (0.10) at +0.25 eV.", "The remaining notes are on the crystal's structure and ground state.", "The crystal lies 15 meV per atom above another structure of this formula, one from our own calculations in space group P4_122."]}, "run_times": {"this_property": ["Our DFT code, r²SCAN single point with density of states (12 atoms, 320 k-points, 1,800-point k-mesh for the density of states): 60 s on 16 vCPUs (AMD EPYC)."]}}